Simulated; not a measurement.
{"formula": "TbFeSi", "space_group": "P4/nmm", "property": "optical response and colour of a metal", "method": {"name": "r²SCAN", "program": "our DFT code", "known_error": "In our tests on 21 metals, its reflectance near 633 nm missed the measured one by 4 percentage points in the median, but by 19 to 28 in copper, TiN and AuAl₂, and in an earlier test by 38 in VN."}, "notes": ["The spectrum is that of independent particles, without local fields or spin–orbit coupling. The free electrons' damping isn't calculated, but taken as 0.1 eV. The transitions between bands are smeared by 0.1 eV, and their lifetimes, which would smooth peaks and dips, are left out.", "A reflectance is a flat surface's at normal incidence, and the colour is that of its mirror reflection in daylight. They and ε are means over polarisations. The film is free-standing and has that mean ε, and the sunlight is AM1.5G. The sphere is far smaller than the wavelength, and a value for a range is a mean over photon energy.", "These are the figures of the magnetic order that is given, and can change much with that order. The plasma energy and colour can be far off if the moments are false. Its magnetic order, with its orbitals, has less symmetry than the structure, and so adds to any difference between polarisations. Domains, or warmth, would average that part out. The 4f electrons of Tb are held in the core, so every transition from or to them is missing.", "The lowest plasmon is taken as the first energy at which ε₁ rises through zero with an ε₂ under 2, or under 5 if that zero is sharp. The strongest peak of energy loss can lie far higher. Over 8 eV ε₁ often grazes zero, so the plasmon can be many eV wide, and another zero could have counted. Its energy hasn't been tested against measurement.", "The remaining notes are on the crystal's structure and ground state.", "Tb is calculated as trivalent, with its 4f electrons held in the core, so their moment and levels are left out. Its PAW file is pslibrary's, regenerated with an added f projector that was set by agreement with VASP.", "r²SCAN puts the magnetic metals Cr, Fe and Co too low in energy beside many of their compounds, so one that has been made can seem unstable, most of all where that element is among its competing phases.", "r²SCAN can give a metal moments that are too large, or that the real one lacks, and can choose the wrong order."], "caution": "The crystal's structure or ground state is in some doubt; see the notes after the results.", "values": {"unscreened_plasma_energy_of_free_electrons_eV": 2.04, "polarisation_of_plasmon_and_onset": "along c", "lowest_plasmon_eV": 16.06, "interband_onset_eV": null, "reflectance_percent": {"450 nm": 43, "550 nm": 44, "633 nm": 48, "650 nm": 49}, "permittivity_at_633_nm": {"ε1": 0.34, "ε2": 15}, "interband_ε2": {"0.5 eV": 67, "0.75 eV": 38, "1 eV": 26, "1.25 eV": 23, "1.5 eV": 19, "2 eV": 15, "3 eV": 11, "5 eV": 8.6}, "colour_CIELAB": {"L*": 73, "a*": 4, "b*": 3, "C*": 5}, "sunlight_absorbed_by_an_opaque_piece_percent": 48, "daylight_through_a_10_nm_film_percent": 35, "width_of_hyperbolic_range_eV": null, "absorption_of_a_small_sphere_in_water_um2_per_um3": {"400 to 700 nm": 19, "700 to 1350 nm": 6.7}, "mean_interband_ε2_from_800_to_2500_nm": 31}, "structure": {"origin_choice": 2, "cell": {"a": 4.075, "c": 6.59}, "sites": [["Tb", "2c", 0.25, 0.25, 0.3231], ["Fe", "2a", 0.75, 0.25, 0], ["Si", "2c", 0.25, 0.25, 0.8042]], "relaxed_in": "r²SCAN", "starting_structure": "a calculated one from the Materials Project"}, "ground_state": {"method": "r²SCAN", "program": "our DFT code", "energy_above_hull_meV_per_atom": 53, "magnetic_order_without_4f_moments": "antiferromagnetic"}, "notes_on_the_results": {"notes": ["The free electrons' plasma energy is 2.04 eV (2.0 across c and 2.1 along c). The plasmon is given for light polarised along c, where the crystal conducts best. That polarisation's ε₁ first rises through zero at 0.17 eV, but with an ε₂ of 177 that is too damped to count as a plasmon. The lowest zero that is sharp, or has little loss, is the plasmon at 16.06 eV.", "Up to 8 eV, the mean ε₂ of the transitions between bands has a local peak of 8.7 at 6.8 eV. For light polarised along c, the ε₂ of the transitions between bands is already over 1 at 0.3 eV, the lowest energy that is looked at, so no onset is given. A clear window, in which it stays under 1 just above the plasmon, is looked for only where the plasmon lies under 5 eV.", "At 633 nm, by axis, ε is −0.17 + 15i across c and 1.4 + 14i along c. Depending on the polarisation, the reflectance runs from 45 to 53%, a contrast of 7 points by the unrounded values.", "The absorption of a small sphere of it in water has no strong, clear peak between 0.5 and 5 eV, but rises to 45 μm² per μm³ by 5 eV. The sphere's plasmon needs ε₁ near −3.5 and a small ε₂.", "From 0.3 eV, the lowest energy that is looked at, to 1.45 eV, ε₁ is negative for one polarisation and positive for another, and that is the widest of several such stretches. But to count as hyperbolic it has to be larger in size than ε₂ in both, and no such range is 0.05 eV wide. Within that stretch it comes nearest at 0.96 eV, where ε is 6.1 + 26i across c and −17 + 27i along c.", "The order of its spins splits polarisations that the structure makes alike, so its contrast between polarisations and any hyperbolic range may owe something to that order, and aren't given as values.", "The remaining notes are on the crystal's structure and ground state.", "Learned potentials relaxed some other structures of this formula and put them higher, and DFT didn't calculate them, so one may still be lower.", "In its magnetic order, a distortion strains the crystal by up to 0.7%, which is averaged out in the structure that is given."]}, "run_times": {"this_property": ["Our DFT code, r²SCAN single point with independent-particle optics (12 atoms, 432 k-points, 105 empty bands, spin-polarised): 24 min on 16 vCPUs (AMD EPYC)."]}}